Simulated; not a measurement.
{"material": "amorphous Sn₇₃Ga₁₇In₁₀ oxide", "nominal_atomic_percent": {"Ga": 5.93, "In": 3.49, "O": 65.1, "Sn": 25.48}, "how_its_cells_were_made": "The learned potential PET-MAD-S 1.6 cooled 6 melts of about 101 atoms (starting temperature 3200 to 3700 K) at 71 to 240 K/ps, with its pressure corrected to DFT's, to 45% of their starting temperature, and then to 300 K in a few ps. VASP, in r²SCAN+rVV10 without spin, then relaxed each glass's atoms and volume at 0 K. Springs kept the hot anions from pairing. So fast a quench leaves more disorder than a real glass has, and the composition may really crystallise or unmix.", "cell": "Number 2 of 6. One cell's values scatter about the glass's.", "atoms_in_the_cell": {"Ga": 6, "In": 4, "O": 67, "Sn": 26}, "structure": {"method": "A learned potential's quench, last relaxed in r²SCAN+rVV10 by our DFT code.", "cubic_cell_side_angstrom": 11.068, "positions_angstrom": {"Ga": [[1.7, 10.07, 1.25], [7.38, 3.71, 10.37], [5.16, 5.35, 2.87], [0.79, 7.26, 0.73], [9.4, 1.17, 0.39], [2.36, 4.48, 5.11]], "In": [[7.26, 6.87, 10.05], [9.8, 0.03, 7.05], [9.53, 8.6, 4.8], [7.21, 8.94, 7.14]], "O": [[7.95, 6.38, 8.18], [6.77, 8.88, 9.39], [9.43, 0.19, 2.03], [1.84, 10.84, 10.58], [4.91, 7.1, 10.25], [5.79, 10.26, 4.16], [5.59, 7.4, 7.41], [8.94, 8.12, 2.84], [0.68, 8.99, 5.47], [2.87, 8.11, 8.32], [0.62, 1.18, 3.37], [3.53, 2.78, 10.39], [7.39, 8.34, 5.06], [8.62, 10.7, 10.67], [0.06, 9.06, 0.98], [6.1, 5.04, 9.47], [1.25, 3.0, 8.64], [0.41, 7.15, 7.81], [5.84, 3.64, 0.52], [8.22, 5.24, 6.06], [10.27, 4.77, 8.1], [3.2, 4.92, 8.83], [9.71, 2.81, 5.31], [3.19, 0.31, 1.45], [0.52, 1.21, 6.22], [1.2, 4.59, 6.65], [3.84, 8.61, 5.22], [2.47, 10.44, 6.49], [2.9, 0.95, 8.65], [4.64, 8.92, 2.37], [1.47, 6.92, 2.89], [7.11, 9.48, 1.5], [10.42, 6.66, 5.1], [6.87, 3.02, 5.9], [10.12, 1.69, 8.27], [1.29, 6.11, 10.47], [2.65, 6.38, 5.41], [7.68, 3.1, 8.59], [5.31, 1.93, 3.37], [9.27, 8.52, 6.95], [5.22, 1.17, 6.25], [3.98, 4.32, 3.99], [10.62, 6.11, 1.54], [3.43, 0.54, 4.37], [8.17, 2.23, 3.33], [5.31, 6.82, 3.99], [5.2, 3.04, 8.06], [5.25, 4.96, 6.26], [11.0, 1.68, 10.97], [1.02, 4.08, 3.94], [5.83, 0.71, 1.18], [4.1, 5.7, 1.29], [9.11, 5.03, 3.21], [8.2, 5.19, 11.06], [2.37, 8.33, 0.73], [6.62, 6.79, 1.9], [1.8, 9.78, 3.22], [3.15, 3.0, 6.08], [9.53, 10.71, 4.98], [4.56, 9.78, 10.6], [5.29, 9.97, 7.49], [8.06, 2.4, 0.5], [0.19, 10.29, 8.36], [6.6, 4.21, 3.17], [8.8, 7.71, 0.15], [7.75, 0.0, 7.41], [5.79, 0.81, 9.63]], "Sn": [[6.79, 4.68, 7.52], [1.51, 0.17, 4.81], [4.38, 4.64, 10.55], [3.73, 0.71, 10.54], [4.2, 7.74, 0.89], [6.49, 1.49, 7.83], [4.58, 6.77, 5.84], [1.16, 5.41, 8.65], [9.17, 9.38, 1.2], [2.11, 8.1, 4.29], [6.61, 10.43, 10.81], [9.8, 1.21, 3.8], [10.93, 3.06, 6.98], [1.34, 8.96, 7.45], [4.96, 2.92, 5.15], [6.48, 8.43, 3.26], [11.06, 5.63, 3.46], [8.14, 3.9, 4.57], [8.6, 6.27, 1.63], [4.64, 0.08, 2.76], [3.23, 2.9, 8.15], [4.41, 10.49, 5.8], [6.64, 2.48, 1.97], [0.78, 1.01, 9.32], [4.68, 8.6, 8.85], [9.65, 6.43, 7.05]]}}, "density": {"method": "The volume that VASP's r²SCAN+rVV10 gave after the learned potential's quench.", "known_error": "It was 4% from the measured density (root mean square) in 45 oxide glasses and dense films.", "g_per_cm3": 6.17}, "thermal_conductivity": {"method": "Calculated by the harmonic theory of Allen and Feldman, in r²SCAN+rVV10 without spin, by our plane-wave PAW DFT code. That relaxed the cell's atoms again at its volume, to 0.003 eV/Å, and found its force constants by perturbation theory, at 500 eV and Γ. They were interpolated to 4×4×4 wavevectors, with the long-ranged forces of the Born charges. A mode's diffusivity sums its couplings to the others by the heat flux, and we gave that sum's delta function a Gaussian's standard deviation of 1.1 meV, which is four spacings of the lower half of the modes. The modes have Bose–Einstein statistics, and the structure is frozen at every temperature. Anharmonicity, the long free paths of sound waves, any electrons' heat and a film's interfaces are left out.", "known_error": "It usually reads low, and it failed its check on films. For about 55 bulk oxide glasses at room temperature, it gave a median 0.8 of the measured value, and 0.65 to 1.1 for eight in ten. About a quarter of those were measured as diffusivities, which we multiplied by our own heat capacities. For 19 oxide and nitride films the median was 0.8 too, but that range was 0.5 to 1.6, and it predicted the changes between one laboratory's films no better than assuming none. In–Zn and In–Ga–Zn oxides read 0.45 to 0.75, and no oxide of Hf or Zr could be checked. Other temperatures are nearly unchecked, and the cold values can be much lower still, as Si₃N₄'s was at 100 K.", "at_300_k_w_per_m_k": 0.787, "along_x_y_and_z_at_300_k_w_per_m_k": [0.785, 0.787, 0.788], "by_temperature_w_per_m_k": {"100 K": 0.426, "150 K": 0.568, "200 K": 0.667, "250 K": 0.737, "300 K": 0.787, "400 K": 0.847, "500 K": 0.881, "600 K": 0.901}}, "dielectric_response": {"method": "Perturbation theory in r²SCAN+rVV10 by our DFT code, on a shifted 2×2×2 mesh, with the ions' part from the harmonic modes at Γ. One soft mode can dominate that part in a cell.", "known_error": "These weren't themselves checked against measurements. In 356 oxide cells both constants were a median 2% above those of a method in VASP, whose static constant erred by about 25% against measured oxides. That one was 1.6 to 1.8 times too high for five of nine films with much La or Zr, and only 0.4 to 0.6 of the four highest measured constants, those of Nb₂O₅, SrTa₂O₆, LaLuO₃ and a bismuth borate.", "electronic_dielectric_constant": 4.09, "static_dielectric_constant": 13.3, "mean_born_charges_e": {"Ga": 3.12, "In": 3.3, "O": -2.04, "Sn": 4.02}}, "notes_on_the_results": {"remarks": ["1 of the 6 melts showed Bragg peaks at first, and ended amorphous only when cooled again, faster."]}, "run_times": ["r²SCAN+rVV10 relaxation, perturbation theory with a field and Allen–Feldman sums in our DFT code (103 atoms): 762 s on 16 vCPUs (AMD EPYC)."]}